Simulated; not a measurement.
{"material": "amorphous La₆₀Ti₃₅Si₅ oxide", "nominal_atomic_percent": {"La": 22.22, "O": 62.96, "Si": 1.85, "Ti": 12.96}, "how_its_cells_were_made": "The learned potential PET-MAD-S 1.6 cooled 6 melts of about 99 atoms (starting temperature 3500 to 4200 K) at 81 to 230 K/ps, with its pressure corrected to DFT's, to 45% of their starting temperature, and then to 300 K in a few ps. VASP, in r²SCAN+rVV10 without spin, then relaxed each glass's atoms and volume at 0 K. Springs kept the hot anions from pairing. So fast a quench leaves more disorder than a real glass has, and the composition may really crystallise or unmix.", "cell": "Number 3 of 6. One cell's values scatter about the glass's.", "atoms_in_the_cell": {"La": 22, "O": 63, "Si": 2, "Ti": 13}, "structure": {"method": "A learned potential's quench, last relaxed in r²SCAN+rVV10 by our DFT code.", "cubic_cell_side_angstrom": 11.375, "positions_angstrom": {"La": [[7.82, 10.5, 2.26], [2.13, 8.81, 9.33], [10.53, 10.57, 10.59], [3.32, 8.12, 2.13], [6.35, 8.34, 6.26], [0.35, 5.58, 6.49], [2.66, 2.48, 4.17], [8.76, 7.15, 3.42], [5.74, 9.29, 10.5], [7.96, 3.54, 2.44], [1.79, 2.45, 8.47], [0.62, 5.38, 2.96], [8.0, 11.29, 8.28], [11.13, 2.43, 0.82], [8.19, 5.07, 6.61], [8.94, 6.22, 10.25], [4.25, 11.3, 7.51], [2.68, 0.16, 11.3], [6.54, 1.89, 5.37], [10.52, 2.32, 4.88], [3.52, 3.82, 0.47], [0.49, 10.6, 3.08]], "O": [[8.25, 3.38, 4.91], [5.31, 4.43, 9.69], [4.93, 4.05, 4.74], [8.64, 9.38, 6.85], [2.32, 9.94, 7.01], [0.8, 1.48, 3.41], [4.66, 5.88, 7.31], [6.44, 6.94, 10.65], [10.1, 9.32, 1.37], [2.96, 10.25, 3.54], [3.52, 1.61, 1.63], [7.0, 1.35, 3.12], [3.85, 2.34, 6.5], [10.44, 6.16, 4.7], [3.1, 4.46, 2.82], [7.53, 6.74, 5.31], [9.92, 6.62, 7.76], [10.77, 4.24, 10.23], [11.06, 10.25, 5.6], [7.89, 5.23, 0.7], [9.65, 0.03, 3.63], [11.19, 7.02, 10.45], [1.04, 1.19, 6.5], [6.68, 5.6, 2.95], [3.86, 10.37, 9.5], [6.09, 0.57, 0.63], [7.19, 8.03, 1.61], [1.8, 7.03, 7.75], [2.25, 5.05, 9.82], [4.58, 0.99, 4.01], [1.0, 9.3, 11.25], [1.78, 6.74, 0.7], [8.34, 4.18, 8.91], [8.15, 9.33, 4.28], [7.08, 6.69, 8.11], [10.58, 3.59, 7.32], [5.59, 3.17, 1.75], [4.23, 1.98, 9.26], [7.97, 10.92, 10.76], [1.11, 4.3, 0.93], [6.1, 3.7, 7.18], [10.39, 6.51, 1.54], [10.28, 3.55, 2.72], [3.93, 9.36, 0.45], [2.59, 4.48, 7.19], [8.62, 1.67, 0.83], [0.92, 8.2, 2.65], [5.01, 10.23, 5.42], [6.28, 1.23, 7.64], [4.25, 6.84, 4.03], [5.49, 10.3, 2.78], [11.15, 9.55, 8.32], [0.92, 3.97, 4.87], [8.93, 8.66, 9.54], [4.12, 7.24, 9.33], [6.16, 9.84, 8.17], [4.69, 6.05, 1.39], [1.33, 0.1, 8.97], [8.64, 0.64, 6.08], [1.89, 2.3, 10.74], [7.1, 1.95, 9.99], [0.44, 0.28, 0.86], [9.94, 1.46, 9.4]], "Si": [[7.48, 1.04, 11.25], [4.47, 10.7, 3.95]], "Ti": [[0.88, 5.59, 10.96], [0.84, 10.86, 7.16], [5.33, 1.45, 2.14], [3.03, 5.93, 8.32], [0.03, 8.0, 1.03], [4.75, 5.37, 3.27], [5.69, 6.15, 9.12], [4.42, 4.1, 6.48], [5.81, 2.7, 8.88], [6.54, 6.4, 1.17], [9.86, 3.24, 8.98], [9.28, 10.51, 5.23], [9.73, 8.42, 7.99]]}}, "density": {"method": "The volume that VASP's r²SCAN+rVV10 gave after the learned potential's quench.", "known_error": "It was 4% from the measured density (root mean square) in 45 oxide glasses and dense films.", "g_per_cm3": 5.35}, "thermal_conductivity": {"method": "Calculated by the harmonic theory of Allen and Feldman, in r²SCAN+rVV10 without spin, by our plane-wave PAW DFT code. That relaxed the cell's atoms again at its volume, to 0.003 eV/Å, and found its force constants by perturbation theory, at 500 eV and Γ. They were interpolated to 4×4×4 wavevectors, with the long-ranged forces of the Born charges. A mode's diffusivity sums its couplings to the others by the heat flux, and we gave that sum's delta function a Gaussian's standard deviation of 0.98 meV, which is four spacings of the lower half of the modes. The modes have Bose–Einstein statistics, and the structure is frozen at every temperature. Anharmonicity, the long free paths of sound waves, any electrons' heat and a film's interfaces are left out.", "known_error": "It usually reads low, and it failed its check on films. For about 55 bulk oxide glasses at room temperature, it gave a median 0.8 of the measured value, and 0.65 to 1.1 for eight in ten. About a quarter of those were measured as diffusivities, which we multiplied by our own heat capacities. For 19 oxide and nitride films the median was 0.8 too, but that range was 0.5 to 1.6, and it predicted the changes between one laboratory's films no better than assuming none. In–Zn and In–Ga–Zn oxides read 0.45 to 0.75, and no oxide of Hf or Zr could be checked. Other temperatures are nearly unchecked, and the cold values can be much lower still, as Si₃N₄'s was at 100 K.", "at_300_k_w_per_m_k": 0.715, "along_x_y_and_z_at_300_k_w_per_m_k": [0.726, 0.723, 0.697], "by_temperature_w_per_m_k": {"100 K": 0.379, "150 K": 0.508, "200 K": 0.602, "250 K": 0.669, "300 K": 0.715, "400 K": 0.773, "500 K": 0.805, "600 K": 0.824}}, "dielectric_response": {"method": "Perturbation theory in r²SCAN+rVV10 by our DFT code, on a shifted 2×2×2 mesh, with the ions' part from the harmonic modes at Γ. One soft mode can dominate that part in a cell.", "known_error": "These weren't themselves checked against measurements. In 356 oxide cells both constants were a median 2% above those of a method in VASP, whose static constant erred by about 25% against measured oxides. That one was 1.6 to 1.8 times too high for five of nine films with much La or Zr, and only 0.4 to 0.6 of the four highest measured constants, those of Nb₂O₅, SrTa₂O₆, LaLuO₃ and a bismuth borate.", "electronic_dielectric_constant": 4.25, "static_dielectric_constant": 22.2, "mean_born_charges_e": {"La": 4.18, "O": -2.44, "Si": 3.39, "Ti": 4.22}}, "notes_on_the_results": {"remarks": ["1 of the 6 melts showed Bragg peaks at first, and ended amorphous only when cooled again, faster."]}, "run_times": ["r²SCAN+rVV10 relaxation, perturbation theory with a field and Allen–Feldman sums in our DFT code (100 atoms): 1,008 s on 16 vCPUs (Intel Xeon)."]}